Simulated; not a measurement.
{"formula": "Ta3WMo", "space_group": "P-1", "property": "relaxed structure and formation energy", "method": {"name": "r²SCAN", "program": "dft", "known_error": "On alloys and other crystals with few anions or none in our tests, it missed measured formation enthalpies by 0.05 eV per atom and volumes by 1.5% on average. Its competing phases and elements may have used any of our builds. Put on one zero, their energies agreed within 0.13 meV per atom in nine of ten, but about one magnetic run in fifty ended in another state."}, "notes": ["A learned potential took the relaxation's first steps, and DFT finished it. No distortion of lower symmetry was looked for, except any that an order of spins or orbitals brings, so the crystal may be unstable against one.", "The values with spin–orbit coupling rest on a further run, with no atom moved. All the others leave it out.", "The hull is built from a list of measured and predicted phases of these elements, in the same method. Most of those were relaxed by a learned potential and then loosely by DFT, which in a few left the potential's cell as it was.", "In our tests the cohesive energies of 22 transition metals missed by 0.4 eV per atom on average, and a compound carries its elements' errors in proportion.", "The states at the Fermi level are averaged over about 0.1 eV.", "A label such as Ta1 counts that element's sites, in the structure's order.", "The formation energy is relative to bcc Ta, bcc W and bcc Mo."], "values": {"formation_energy_eV_per_atom": -0.112, "energy_above_hull_meV_per_atom": 27, "cohesive_energy_eV_per_atom": 7.61, "band_gap_eV": 0.0, "states_at_fermi_level_per_eV_per_atom": 0.81, "unenhanced_sommerfeld_coefficient_mJ_per_K2_per_mol_of_atoms": 1.9, "density_g_per_cm3": 16.06, "volume_Å3_per_atom": 17.01, "magnetic_order": "none", "formation_energy_with_spin_orbit_eV_per_atom": -0.113, "band_gap_with_spin_orbit_eV": 0.0, "states_at_fermi_level_with_spin_orbit_per_eV_per_atom": 0.82, "dimensions_of_bonding": 3, "is_polar": false, "nearest_neighbours_Å": {"W–Mo": 2.75, "W–W": 2.75, "Ta–Mo": 2.76}, "neighbours": {"Ta1": "3 Mo (1 at 2.77, 1 at 2.78 and 1 at 3.26 Å), 3 W (1 at 2.78, 1 at 2.79 and 1 at 3.23 Å) and 8 Ta at 2.87 to 3.24 Å", "Ta2": "2 Mo at 2.77 and 2.81 Å, 4 W (2 at 2.77 to 2.82 and 2 at 3.21 to 3.36 Å) and 8 Ta at 2.85 to 3.24 Å", "Ta3": "4 Mo (2 at 2.76 to 2.80 and 2 at 3.22 to 3.37 Å), 2 W at 2.77 and 2.81 Å and 8 Ta at 2.85 to 3.24 Å", "W": "2 W at 2.75 and 3.32 Å, 3 Mo (1 at 2.75 and 2 at 3.22 Å) and 9 Ta (6 at 2.77 to 2.82 and 3 at 3.21 to 3.36 Å)", "Mo": "3 W (1 at 2.75 and 2 at 3.22 Å), 2 Mo at 2.76 and 3.31 Å and 9 Ta (6 at 2.76 to 2.81 and 3 at 3.22 to 3.37 Å)"}, "lowest_mixture_of_other_formulas": [{"formula": "Ta2Mo", "space_group": "I4/mmm", "share_of_atoms": 0.6, "formation_energy_eV_per_atom": -0.158, "structure_is_from": "Alexandria"}, {"formula": "TaW", "space_group": "Imma", "share_of_atoms": 0.4, "formation_energy_eV_per_atom": -0.107, "structure_is_from": "OQMD"}], "energy_above_that_mixture_meV_per_atom": 25}, "structure": {"cell": {"a": 5.373, "b": 5.397, "c": 6.446, "alpha": 72.57, "beta": 72.58, "gamma": 83.64}, "sites": [["Ta", "2i", 0.0019, 0.0011, 0.2504], ["Ta", "2i", 0.2113, 0.407, 0.8445], ["Ta", "2i", 0.2128, 0.4092, 0.3456], ["W", "2i", 0.4021, 0.8092, 0.947], ["Mo", "2i", 0.4014, 0.8084, 0.4477]], "relaxed_in": "r²SCAN", "before_relaxation": {"source": "a calculated one from the Alexandria database", "space_group": "P-1", "cell": {"a": 5.405, "b": 5.421, "c": 6.461, "alpha": 72.58, "beta": 72.7, "gamma": 84.01}, "sites": [["Ta", "2i", 0.0018, 0.001, 0.2505], ["Ta", "2i", 0.2101, 0.4064, 0.8451], ["Ta", "2i", 0.2121, 0.4085, 0.3461], ["W", "2i", 0.4011, 0.8088, 0.9474], ["Mo", "2i", 0.4004, 0.8079, 0.448]]}}, "notes_on_the_results": {"notes": ["The crystal lies 27 meV per atom above another structure of this formula, one from Alexandria in space group C2/m. That structure has a formation energy of −0.139 eV per atom and 17.0 Å³ per atom, and is listed with 10 atoms in its primitive cell. On its own mesh of k-points, that structure's gap is zero in r²SCAN.", "No lower state came from starting with parallel or opposed spins."]}, "run_times": {"relaxation_and_ground_state": ["The learned potential PET-MAD, first guess at the structure, which DFT may not use (10 atoms): 13 s on 4 vCPUs (Intel Xeon).", "r²SCAN single point (10 atoms, 72 k-points, spin-polarised): 40 s on 4 vCPUs (Intel Xeon).", "r²SCAN single point, 20 runs (10 atoms): from 7 s to 50 s (both of those: 245 k-points, spin-polarised, light settings) on 16 vCPUs, summing to 7.7 min.", "r²SCAN relaxation, 2 runs (10 atoms): 36 s (486 k-points, 5 steps) and 43 s (245 k-points, 7 steps) on 16 vCPUs (Intel Xeon).", "r²SCAN single point with band energies (10 atoms, 300 k-points, bands at 580 k-points): 36 s on 16 vCPUs (Intel Xeon).", "r²SCAN single point with density of states (10 atoms, 112 k-points, 896-point k-mesh for the density of states): 15 s on 16 vCPUs (Intel Xeon).", "r²SCAN+SOC single point with density of states (10 atoms, 112 k-points, 896-point k-mesh for the density of states): 2.1 min on 16 vCPUs (Intel Xeon).", "Together these used 3.3 vCPU-hours."]}}